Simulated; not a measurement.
{"series": "H, at the dangling bond that H178 leaves in a stack of Si₃N₄ on the polar faces of Al₀.₂₅Ga₀.₇₅N, and in stacks of the same bonding, by the channel's share of Al", "what_changes": "the channel's share of Al", "about": "These values are gathered from the members' own records, and the series may have further members that aren't given here. A pair of members is compared in the methods that have both. The methods disagree on it if two put it in opposite orders, each by more than any stated margin, and it's otherwise too close to tell if one is within that margin. Signs are counted likewise. A percentage is null where the mean size is within the margin. Agreement between methods doesn't show that they're right.", "quantities": [{"quantity": "the binding energy against the free atoms or radicals, in eV, with the Fermi level at mid-gap in the material that each member names", "methods_and_checks": [{"for": ["0%: a dangling bond on N, backed by two Si, with GaN"], "about": "Plane-wave PAW DFT, with waves that fade out about a cutoff of 510 eV and end at 561, the one k-point (¼, ¼, ¼) and 0.01 eV of Gaussian smearing. The meta-GGA r²SCAN and the screened hybrid HSE06 each relaxed all the atoms, at a fixed lattice. The learned potential PET-MAD proposed the forms. Each defect is in its lowest held charge, and a group such as OH is whole unless a note says otherwise. A layer's band edges are calculated apart, in the same functional on a k-mesh, and lined up by the potential at its inner atoms. They are the bulk material's, and lack a thin layer's confinement, though a monolayer's are those of the lone sheet. A crystal's have r²SCAN's shift from spin–orbit coupling, which nothing else has, and a glass's lie in the tails of its bands. Against 10 measured activation energies of H₂'s reaction with dangling bonds and of the H's loss, with zero-point terms, HSE06 was 0.35 eV off on average (16% of their size). That missed our marks, but beat predicting no change between like cases. The others' mean misses were: HISS 0.36 eV (17%), r²SCAN 0.39 eV (18%). At the Si and Ge of a channel, its barriers counted from H₂ in the gas were on average 0.33 eV too low (21%), and its energies to free an H atom 0.48 eV too high (18%). Some of the measured barriers count from H₂ dissolved in the oxide, which could move that first error by 0.1 eV (6%) either way. Those are all in Si, SiGe, SiC or SiO₂, and no other material's, passivant's or step's energy was checked. r²SCAN's anharmonic X–H stretches were on average 2.6% from 12 measured ones, some of them on free surfaces. That failed our check, as it did no better between like cases than predicting no change. Against 10 measured levels of dangling bonds at Si and SiC under SiO₂, HSE06 was 0.58 eV off on average (28% of the gap). That failed our check, as it did no better between like cases than predicting no change. On Si its +1/0 levels were on average 0.31 eV too low (28%), and its 0/−1 levels 0.13 eV too high (12%). On SiC those of a C adatom over a second-layer C, which may not be the measured centre, were 2.01 eV too high (62%). On the hollow site, which was tried afterwards, its +1/0 level was 0.43 eV too low (13%), and its 0/−1 level 0.92 eV too high (28%). Against 46 measured levels of main-group defects in bulk crystals, placed in the middle of such stacks' channels, HSE06 gave a value for 43, and was 0.13 eV off on average (7% of the gap). That missed our marks, but beat predicting no change between like cases. Against 24 measured levels of transition metals placed likewise, HSE06 was 0.18 eV off on average (13% of the gap). That passed our check. Against 9 measured levels in insulators, which are less surely assigned, HSE06 gave a value for 7, and was 0.54 eV off on average (8% of the insulator's calculated gap), mostly too low. That missed our marks, but beat predicting no change between like cases. Against 36 measured valence offsets at insulators, HSE06 was 0.73 eV off on average (36% of their size), mostly too low. That missed our marks, but beat predicting no change between like cases. HSE06's isotropic hyperfine couplings were a median of 22% from 9 measured ones. That missed our marks, but beat predicting no change between like cases. For Si₃N₄ on the polar faces of GaN, the HSE06 barrier for holes from amorphous Si₃N₄ into GaN, at its (0001) face, is 0.10 eV (23%) over the median of 4 laboratories' measurements, which span 1.6 eV. For Si₃N₄ on the polar faces of GaN, the HSE06 barrier for holes from GaN into amorphous Si₃N₄, at its (000-1) face, is 0.51 eV (11% of the latter layer's calculated gap) under the median of 2 laboratories' measurements. At the nitride's K centre (a dangling bond on Si with three N behind it), HSE06 had the neutral's spin on that Si, as measured, at 6 of 6 sites, and the measured negative U at 2 of 6 sites (with no value at 1). The mean of its two levels was 1.22 eV too low (27% of the gap). This is no independent check. "}, {"for": ["25%: a dangling bond on N, backed by two Si, with Al₀.₂₅Ga₀.₇₅N"], "about": "Plane-wave PAW DFT, with waves that fade out about a cutoff of 510 eV and end at 561, the one k-point (¼, ¼, ¼) and 0.01 eV of Gaussian smearing. The meta-GGA r²SCAN and the screened hybrid HSE06 each relaxed all the atoms, at a fixed lattice. The learned potential PET-MAD proposed the forms. Each defect is in its lowest held charge, and a group such as OH is whole unless a note says otherwise. A layer's band edges are calculated apart, in the same functional on a k-mesh, and lined up by the potential at its inner atoms. They are the bulk material's, and lack a thin layer's confinement, though a monolayer's are those of the lone sheet. A crystal's have r²SCAN's shift from spin–orbit coupling, which nothing else has, and a glass's lie in the tails of its bands. Against 10 measured activation energies of H₂'s reaction with dangling bonds and of the H's loss, with zero-point terms, HSE06 was 0.35 eV off on average (16% of their size). That missed our marks, but beat predicting no change between like cases. The others' mean misses were: HISS 0.36 eV (17%), r²SCAN 0.39 eV (18%). At the Si and Ge of a channel, its barriers counted from H₂ in the gas were on average 0.33 eV too low (21%), and its energies to free an H atom 0.48 eV too high (18%). Some of the measured barriers count from H₂ dissolved in the oxide, which could move that first error by 0.1 eV (6%) either way. Those are all in Si, SiGe, SiC or SiO₂, and no other material's, passivant's or step's energy was checked. r²SCAN's anharmonic X–H stretches were on average 2.6% from 12 measured ones, some of them on free surfaces. That failed our check, as it did no better between like cases than predicting no change. Against 10 measured levels of dangling bonds at Si and SiC under SiO₂, HSE06 was 0.58 eV off on average (28% of the gap). That failed our check, as it did no better between like cases than predicting no change. On Si its +1/0 levels were on average 0.31 eV too low (28%), and its 0/−1 levels 0.13 eV too high (12%). On SiC those of a C adatom over a second-layer C, which may not be the measured centre, were 2.01 eV too high (62%). On the hollow site, which was tried afterwards, its +1/0 level was 0.43 eV too low (13%), and its 0/−1 level 0.92 eV too high (28%). Against 46 measured levels of main-group defects in bulk crystals, placed in the middle of such stacks' channels, HSE06 gave a value for 43, and was 0.13 eV off on average (7% of the gap). That missed our marks, but beat predicting no change between like cases. Against 24 measured levels of transition metals placed likewise, HSE06 was 0.18 eV off on average (13% of the gap). That passed our check. Against 9 measured levels in insulators, which are less surely assigned, HSE06 gave a value for 7, and was 0.54 eV off on average (8% of the insulator's calculated gap), mostly too low. That missed our marks, but beat predicting no change between like cases. Against 36 measured valence offsets at insulators, HSE06 was 0.73 eV off on average (36% of their size), mostly too low. That missed our marks, but beat predicting no change between like cases. HSE06's isotropic hyperfine couplings were a median of 22% from 9 measured ones. That missed our marks, but beat predicting no change between like cases. For Si₃N₄ on the polar faces of Al₀.₂₅Ga₀.₇₅N, the HSE06 barrier for holes from Al₀.₂₅Ga₀.₇₅N into amorphous Si₃N₄, at its (0001) face, is 0.83 eV (19% of the latter layer's calculated gap) under one laboratory's measurement. For Si₃N₄ on the polar faces of Al₀.₂₅Ga₀.₇₅N, the HSE06 barrier for electrons from Al₀.₂₅Ga₀.₇₅N into amorphous Si₃N₄, at its (0001) face, is 0.70 eV (94%) over one laboratory's measurement. At the nitride's K centre (a dangling bond on Si with three N behind it), HSE06 had the neutral's spin on that Si, as measured, at 6 of 6 sites, and the measured negative U at 2 of 6 sites (with no value at 1). The mean of its two levels was 1.22 eV too low (27% of the gap). This is no independent check. "}], "members": [{"member": "0%: a dangling bond on N, backed by two Si, with GaN", "note": "At mid-gap HSE06 has the charge +1 when bare, and 0 with the passivant. At the valence edge the capped site is only metastable, as HSE06 puts it 3.09 eV over the bare defect and a separate proton. The energies given are the capped site's, and no form with the H as a proton beside the bare defect is counted.", "HSE06": 4.24, "HISS": 4.35, "r²SCAN": 4.36}, {"member": "25%: a dangling bond on N, backed by two Si, with Al₀.₂₅Ga₀.₇₅N", "note": "At mid-gap HSE06 has the charge +1 when bare, and 0 with the passivant. At the valence edge the capped site is only metastable, as HSE06 puts it 1.92 eV over the bare defect and a separate proton. The energies given are the capped site's, and no form with the H as a proton beside the bare defect is counted.", "HSE06": 4.32, "HISS": 4.42, "r²SCAN": 4.35}], "agreement": {"margin": 0.05, "all methods": {"on_each_member's_sign": {"agree": 2, "disagree": 0}, "on_each_pair's_order": {"agree": 0, "disagree": 0, "too_close_to_tell": 1}}, "HISS against HSE06": {"on_each_member's_sign": {"agree": 2, "disagree": 0}, "on_each_pair's_order": {"agree": 1, "disagree": 0}, "mean_difference": 0.105, "mean_absolute_difference_as_percent_of_the_mean_size": 2.5, "mean_absolute_difference_in_changes_between_members_as_percent_of_their_mean_size": 12.5}, "r²SCAN against HSE06": {"on_each_member's_sign": {"agree": 2, "disagree": 0}, "on_each_pair's_order": {"agree": 0, "disagree": 0, "too_close_to_tell": 1}, "mean_difference": 0.075, "mean_absolute_difference_as_percent_of_the_mean_size": 1.8, "mean_absolute_difference_in_changes_between_members_as_percent_of_their_mean_size": 112.5}}}, {"quantity": "the energy that passivation takes up, in eV, with atoms exchanged with their elements and the Fermi level at mid-gap in the material that each member names", "methods_and_checks": [{"for": ["0%: a dangling bond on N, backed by two Si, with GaN"], "about": "Plane-wave PAW DFT, with waves that fade out about a cutoff of 510 eV and end at 561, the one k-point (¼, ¼, ¼) and 0.01 eV of Gaussian smearing. The meta-GGA r²SCAN and the screened hybrid HSE06 each relaxed all the atoms, at a fixed lattice. The learned potential PET-MAD proposed the forms. Each defect is in its lowest held charge, and a group such as OH is whole unless a note says otherwise. A layer's band edges are calculated apart, in the same functional on a k-mesh, and lined up by the potential at its inner atoms. They are the bulk material's, and lack a thin layer's confinement, though a monolayer's are those of the lone sheet. A crystal's have r²SCAN's shift from spin–orbit coupling, which nothing else has, and a glass's lie in the tails of its bands. Against 10 measured activation energies of H₂'s reaction with dangling bonds and of the H's loss, with zero-point terms, HSE06 was 0.35 eV off on average (16% of their size). That missed our marks, but beat predicting no change between like cases. The others' mean misses were: HISS 0.36 eV (17%), r²SCAN 0.39 eV (18%). At the Si and Ge of a channel, its barriers counted from H₂ in the gas were on average 0.33 eV too low (21%), and its energies to free an H atom 0.48 eV too high (18%). Some of the measured barriers count from H₂ dissolved in the oxide, which could move that first error by 0.1 eV (6%) either way. Those are all in Si, SiGe, SiC or SiO₂, and no other material's, passivant's or step's energy was checked. r²SCAN's anharmonic X–H stretches were on average 2.6% from 12 measured ones, some of them on free surfaces. That failed our check, as it did no better between like cases than predicting no change. Against 10 measured levels of dangling bonds at Si and SiC under SiO₂, HSE06 was 0.58 eV off on average (28% of the gap). That failed our check, as it did no better between like cases than predicting no change. On Si its +1/0 levels were on average 0.31 eV too low (28%), and its 0/−1 levels 0.13 eV too high (12%). On SiC those of a C adatom over a second-layer C, which may not be the measured centre, were 2.01 eV too high (62%). On the hollow site, which was tried afterwards, its +1/0 level was 0.43 eV too low (13%), and its 0/−1 level 0.92 eV too high (28%). Against 46 measured levels of main-group defects in bulk crystals, placed in the middle of such stacks' channels, HSE06 gave a value for 43, and was 0.13 eV off on average (7% of the gap). That missed our marks, but beat predicting no change between like cases. Against 24 measured levels of transition metals placed likewise, HSE06 was 0.18 eV off on average (13% of the gap). That passed our check. Against 9 measured levels in insulators, which are less surely assigned, HSE06 gave a value for 7, and was 0.54 eV off on average (8% of the insulator's calculated gap), mostly too low. That missed our marks, but beat predicting no change between like cases. Against 36 measured valence offsets at insulators, HSE06 was 0.73 eV off on average (36% of their size), mostly too low. That missed our marks, but beat predicting no change between like cases. HSE06's isotropic hyperfine couplings were a median of 22% from 9 measured ones. That missed our marks, but beat predicting no change between like cases. For Si₃N₄ on the polar faces of GaN, the HSE06 barrier for holes from amorphous Si₃N₄ into GaN, at its (0001) face, is 0.10 eV (23%) over the median of 4 laboratories' measurements, which span 1.6 eV. For Si₃N₄ on the polar faces of GaN, the HSE06 barrier for holes from GaN into amorphous Si₃N₄, at its (000-1) face, is 0.51 eV (11% of the latter layer's calculated gap) under the median of 2 laboratories' measurements. At the nitride's K centre (a dangling bond on Si with three N behind it), HSE06 had the neutral's spin on that Si, as measured, at 6 of 6 sites, and the measured negative U at 2 of 6 sites (with no value at 1). The mean of its two levels was 1.22 eV too low (27% of the gap). This is no independent check. "}, {"for": ["25%: a dangling bond on N, backed by two Si, with Al₀.₂₅Ga₀.₇₅N"], "about": "Plane-wave PAW DFT, with waves that fade out about a cutoff of 510 eV and end at 561, the one k-point (¼, ¼, ¼) and 0.01 eV of Gaussian smearing. The meta-GGA r²SCAN and the screened hybrid HSE06 each relaxed all the atoms, at a fixed lattice. The learned potential PET-MAD proposed the forms. Each defect is in its lowest held charge, and a group such as OH is whole unless a note says otherwise. A layer's band edges are calculated apart, in the same functional on a k-mesh, and lined up by the potential at its inner atoms. They are the bulk material's, and lack a thin layer's confinement, though a monolayer's are those of the lone sheet. A crystal's have r²SCAN's shift from spin–orbit coupling, which nothing else has, and a glass's lie in the tails of its bands. Against 10 measured activation energies of H₂'s reaction with dangling bonds and of the H's loss, with zero-point terms, HSE06 was 0.35 eV off on average (16% of their size). That missed our marks, but beat predicting no change between like cases. The others' mean misses were: HISS 0.36 eV (17%), r²SCAN 0.39 eV (18%). At the Si and Ge of a channel, its barriers counted from H₂ in the gas were on average 0.33 eV too low (21%), and its energies to free an H atom 0.48 eV too high (18%). Some of the measured barriers count from H₂ dissolved in the oxide, which could move that first error by 0.1 eV (6%) either way. Those are all in Si, SiGe, SiC or SiO₂, and no other material's, passivant's or step's energy was checked. r²SCAN's anharmonic X–H stretches were on average 2.6% from 12 measured ones, some of them on free surfaces. That failed our check, as it did no better between like cases than predicting no change. Against 10 measured levels of dangling bonds at Si and SiC under SiO₂, HSE06 was 0.58 eV off on average (28% of the gap). That failed our check, as it did no better between like cases than predicting no change. On Si its +1/0 levels were on average 0.31 eV too low (28%), and its 0/−1 levels 0.13 eV too high (12%). On SiC those of a C adatom over a second-layer C, which may not be the measured centre, were 2.01 eV too high (62%). On the hollow site, which was tried afterwards, its +1/0 level was 0.43 eV too low (13%), and its 0/−1 level 0.92 eV too high (28%). Against 46 measured levels of main-group defects in bulk crystals, placed in the middle of such stacks' channels, HSE06 gave a value for 43, and was 0.13 eV off on average (7% of the gap). That missed our marks, but beat predicting no change between like cases. Against 24 measured levels of transition metals placed likewise, HSE06 was 0.18 eV off on average (13% of the gap). That passed our check. Against 9 measured levels in insulators, which are less surely assigned, HSE06 gave a value for 7, and was 0.54 eV off on average (8% of the insulator's calculated gap), mostly too low. That missed our marks, but beat predicting no change between like cases. Against 36 measured valence offsets at insulators, HSE06 was 0.73 eV off on average (36% of their size), mostly too low. That missed our marks, but beat predicting no change between like cases. HSE06's isotropic hyperfine couplings were a median of 22% from 9 measured ones. That missed our marks, but beat predicting no change between like cases. For Si₃N₄ on the polar faces of Al₀.₂₅Ga₀.₇₅N, the HSE06 barrier for holes from Al₀.₂₅Ga₀.₇₅N into amorphous Si₃N₄, at its (0001) face, is 0.83 eV (19% of the latter layer's calculated gap) under one laboratory's measurement. For Si₃N₄ on the polar faces of Al₀.₂₅Ga₀.₇₅N, the HSE06 barrier for electrons from Al₀.₂₅Ga₀.₇₅N into amorphous Si₃N₄, at its (0001) face, is 0.70 eV (94%) over one laboratory's measurement. At the nitride's K centre (a dangling bond on Si with three N behind it), HSE06 had the neutral's spin on that Si, as measured, at 6 of 6 sites, and the measured negative U at 2 of 6 sites (with no value at 1). The mean of its two levels was 1.22 eV too low (27% of the gap). This is no independent check. "}], "members": [{"member": "0%: a dangling bond on N, backed by two Si, with GaN", "note": "At mid-gap HSE06 has the charge +1 when bare, and 0 with the passivant. At the valence edge the capped site is only metastable, as HSE06 puts it 3.09 eV over the bare defect and a separate proton. The energies given are the capped site's, and no form with the H as a proton beside the bare defect is counted.", "HSE06": -1.98, "HISS": -2.09, "r²SCAN": -2.02}, {"member": "25%: a dangling bond on N, backed by two Si, with Al₀.₂₅Ga₀.₇₅N", "note": "At mid-gap HSE06 has the charge +1 when bare, and 0 with the passivant. At the valence edge the capped site is only metastable, as HSE06 puts it 1.92 eV over the bare defect and a separate proton. The energies given are the capped site's, and no form with the H as a proton beside the bare defect is counted.", "HSE06": -2.06, "HISS": -2.16, "r²SCAN": -2.02}], "agreement": {"margin": 0.05, "all methods": {"on_each_member's_sign": {"agree": 2, "disagree": 0}, "on_each_pair's_order": {"agree": 0, "disagree": 0, "too_close_to_tell": 1}}, "HISS against HSE06": {"on_each_member's_sign": {"agree": 2, "disagree": 0}, "on_each_pair's_order": {"agree": 1, "disagree": 0}, "mean_difference": -0.105, "mean_absolute_difference_as_percent_of_the_mean_size": 5.2, "mean_absolute_difference_in_changes_between_members_as_percent_of_their_mean_size": 12.5}, "r²SCAN against HSE06": {"on_each_member's_sign": {"agree": 2, "disagree": 0}, "on_each_pair's_order": {"agree": 0, "disagree": 0, "too_close_to_tell": 1}, "mean_difference": 0.0, "mean_absolute_difference_as_percent_of_the_mean_size": 2.0, "mean_absolute_difference_in_changes_between_members_as_percent_of_their_mean_size": 100.0}}}]}